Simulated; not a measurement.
{"formula": "CaAl6(SO4)4(OH)12", "space_group": "R-3m", "property": "one free layer's structure and bands, and the energy to peel it off the crystal", "method": {"name": "r²SCAN+rVV10, with HSE06 for the gap that is marked so", "program": "dft", "known_error": "In our tests its exfoliation energies lay within the wide scatter of measurements for three crystals and 35% under the one measurement for a fourth, the gaps of 11 monolayers were on average a fifth narrower than tunnelling spectra give on a substrate (which itself narrows them), and the ionisation energies of three dichalcogenides were within 0.15 eV of the usual values on a substrate, so that with the narrow gaps their affinities came out 0.4 to 0.6 eV too large, while wide-gap BN's ionisation energy was 1.5 eV too small. Those tests were all without HSE06."}, "notes": ["The layers touch through hydrogen atoms and may be held by hydrogen bonds, which hold none of the crystals in our tests.", "The layer's values leave out spin–orbit coupling.", "The shortest contact between the crystal's layers is H–O.", "The layer was relaxed with about 14 Å of vacuum between its images, keeping its symmetry, and wasn't tested for distortions or unstable vibrations. Its cell is converged to about 0.3% by its stress, with any steps made between relaxations in fixed cells.", "The space group and the ground state are the bulk crystal's, as are the sizes of the errors in the later notes, though their warnings about the method hold for the layer too.", "The remaining notes are on the crystal's structure and ground state.", "The gap in r²SCAN+rVV10 is typically 20 to 30% too narrow, by our tests."], "caution": "Some of these results are doubtful; see the notes after them.", "values": {"exfoliation_energy_meV_per_Å2": 52.3, "exfoliation_energy_meV_per_atom": 43, "exfoliation_energy_without_relaxing_the_layer_meV_per_Å2": 79.0, "layer_band_gap_eV": 6.34, "layer_gap_is_direct": null, "layer_least_direct_gap_eV": 6.38, "layer_least_direct_gap_at": "Γ", "layer_band_gap_hse06_eV": 7.48, "layer_ionisation_energy_eV": 9.07, "layer_electron_affinity_eV": 2.73, "layer_magnetic_order": "none", "layer_thickness_between_outermost_nuclei_Å": 12.92, "layer_strain_when_freed_percent": 0.0, "layer_spacing_in_the_crystal_Å": 10.96, "shortest_contact_between_layers_Å": 1.91}, "structure": {"free_layer": {"layer_group_in_its_standard_setting": "p-3m1", "cell": {"a": 6.962, "b": 6.962, "gamma": 120.0}, "columns": ["element", "x", "y", "height_Å"], "atoms": [["Ca", 0.0, 0.0, 0.0], ["Al", 0.3317, 0.1658, -2.716], ["Al", 0.8342, 0.1658, -2.716], ["Al", 0.8342, 0.6683, -2.716], ["Al", 0.1658, 0.3317, 2.716], ["Al", 0.1658, 0.8342, 2.716], ["Al", 0.6683, 0.8342, 2.716], ["H", 0.5121, 0.0242, -4.036], ["H", 0.5121, 0.4879, -4.036], ["H", 0.9758, 0.4879, -4.036], ["H", 0.2001, 0.4003, -1.894], ["H", 0.2001, 0.7999, -1.894], ["H", 0.5997, 0.7999, -1.894], ["H", 0.4003, 0.2001, 1.894], ["H", 0.7999, 0.2001, 1.894], ["H", 0.7999, 0.5997, 1.894], ["H", 0.0242, 0.5121, 4.036], ["H", 0.4879, 0.5121, 4.036], ["H", 0.4879, 0.9758, 4.036], ["S", 0.0, 0.0, -5.046], ["S", 0.6667, 0.3333, -0.345], ["S", 0.3333, 0.6667, 0.345], ["S", 0.0, 0.0, 5.046], ["O", 0.0, 0.0, -6.459], ["O", 0.2314, 0.1157, -4.479], ["O", 0.8843, 0.1157, -4.479], ["O", 0.8843, 0.7686, -4.479], ["O", 0.5357, 0.0715, -3.115], ["O", 0.5357, 0.4643, -3.115], ["O", 0.9285, 0.4643, -3.115], ["O", 0.1213, 0.2426, -2.103], ["O", 0.1213, 0.8787, -2.103], ["O", 0.7574, 0.8787, -2.103], ["O", 0.3333, 0.6667, -1.109], ["O", 0.4353, 0.2177, -0.849], ["O", 0.7823, 0.2177, -0.849], ["O", 0.7823, 0.5647, -0.849], ["O", 0.2177, 0.4353, 0.849], ["O", 0.2177, 0.7823, 0.849], ["O", 0.5647, 0.7823, 0.849], ["O", 0.6667, 0.3333, 1.109], ["O", 0.2426, 0.1213, 2.103], ["O", 0.8787, 0.1213, 2.103], ["O", 0.8787, 0.7574, 2.103], ["O", 0.0715, 0.5357, 3.115], ["O", 0.4643, 0.5357, 3.115], ["O", 0.4643, 0.9285, 3.115], ["O", 0.1157, 0.2314, 4.479], ["O", 0.1157, 0.8843, 4.479], ["O", 0.7686, 0.8843, 4.479], ["O", 0.0, 0.0, 6.459]], "relaxed_in": "r²SCAN+rVV10"}, "bulk_crystal": {"cell": {"a": 6.962, "c": 32.873}, "sites": [["Ca", "3a", 0, 0, 0], ["Al", "18h", 0.1653, 0.8347, 0.5842], ["H", "18h", 0.1339, 0.8661, 0.7239], ["H", "18h", 0.1445, 0.8555, 0.2199], ["S", "6c", 0, 0, 0.1519], ["S", "6c", 0, 0, 0.3429], ["O", "6c", 0, 0, 0.1963], ["O", "6c", 0, 0, 0.2986], ["O", "18h", 0.116, 0.884, 0.1368], ["O", "18h", 0.1159, 0.8841, 0.6419], ["O", "18h", 0.1213, 0.8787, 0.9353], ["O", "18h", 0.1298, 0.8702, 0.4267]], "relaxed_in": "r²SCAN+rVV10", "starting_structure": "a calculated one from the Materials Project"}}, "ground_state": {"method": "r²SCAN+rVV10", "program": "dft", "energy_above_hull_meV_per_atom": 0, "magnetic_order": "none"}, "notes_on_the_results": {"notes": ["The layer changes its shape when it's freed, with atoms moving by up to 0.5 Å.", "The layer's gap comes out indirect, with its valence top at M and its conduction bottom at Γ, but by under 0.1 eV, too little for the method to settle.", "In HSE06, by the DFT code, at the same positions and without spin–orbit coupling, the layer's gap is 7.48 eV, direct or nearly so. The crystal's gap in HSE06 is 7.95 eV."]}, "run_times": {"this_property": ["r²SCAN+rVV10 single point, 4 runs (51 atoms): from 10 s (16 k-points, cell with vacuum) to 17 s (48 k-points) on 16 vCPUs (AMD EPYC), summing to 49 s.", "r²SCAN+rVV10 relaxation in a fixed cell, 2 runs (51 atoms, 16 k-points, cell with vacuum): 18 s (7 steps) and 26 s (8 steps) on 16 vCPUs (AMD EPYC).", "r²SCAN+rVV10 single point with band energies, 2 runs (51 atoms, 16 k-points, cell with vacuum): 22 s (bands at 12 k-points) and 23 s (bands at 14 k-points) on 16 vCPUs (AMD EPYC).", "HSE06 single point with band energies (51 atoms, 9 k-points, bands at 2 k-points, cell with vacuum): 34 s on 32 vCPUs (AMD EPYC).", "HSE06 single point (51 atoms, 16 k-points): 28 s on 16 vCPUs (AMD EPYC).", "Together these used 62 vCPU-minutes."]}}